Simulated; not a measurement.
{"formula": "Zr10GaSb6", "space_group": "P-31m", "property": "relaxed structure and formation energy", "method": {"name": "r²SCAN", "program": "dft", "known_error": "On compounds other than oxides and halides in our tests, it missed measured formation enthalpies by 0.06 eV per atom and volumes by 1.6% on average. Its competing phases and elements may have used any of our builds. Put on one zero, their energies agreed within 0.13 meV per atom in nine of ten, but about one magnetic run in fifty ended in another state."}, "notes": ["A learned potential took the relaxation's first steps, and DFT finished it. No distortion of lower symmetry was looked for, except any that an order of spins or orbitals brings, so the crystal may be unstable against one.", "The values with spin–orbit coupling rest on a further run, with no atom moved. All the others leave it out.", "The hull is built from a list of measured and predicted phases of these elements, in the same method. Most of those were relaxed by a learned potential and then loosely by DFT, which in a few left the potential's cell as it was.", "In our tests the cohesive energies of 22 transition metals missed by 0.4 eV per atom on average, and a compound carries its elements' errors in proportion.", "The states at the Fermi level are averaged over about 0.1 eV.", "A label such as Zr1 counts that element's sites, in the structure's order.", "The formation energy is relative to ω-Zr (lower in r²SCAN than its usual form), α-Ga and rhombohedral Sb.", "Our list of phases has no other structure of this formula, so none was compared."], "values": {"formation_energy_eV_per_atom": -0.834, "energy_above_hull_meV_per_atom": 1, "cohesive_energy_eV_per_atom": 5.25, "band_gap_eV": 0.0, "states_at_fermi_level_per_eV_per_atom": 0.49, "unenhanced_sommerfeld_coefficient_mJ_per_K2_per_mol_of_atoms": 1.16, "density_g_per_cm3": 7.67, "volume_Å3_per_atom": 21.82, "magnetic_order": "none", "formation_energy_with_spin_orbit_eV_per_atom": -0.834, "band_gap_with_spin_orbit_eV": 0.0, "states_at_fermi_level_with_spin_orbit_per_eV_per_atom": 0.5, "dimensions_of_bonding": 3, "is_polar": false, "nearest_neighbours_Å": {"Zr–Ga": 2.7, "Zr–Sb": 2.92, "Zr–Zr": 2.93}, "neighbours": {"Zr1": "8 Zr (2 at 2.93 and 6 at 3.56 Å) and 6 Sb at 3.02 Å", "Zr2": "8 Zr (2 at 2.93 and 6 at 3.50 Å) and 6 Sb at 3.04 Å", "Zr3": "1 Ga at 2.70 Å, 5 Sb at 2.92 to 3.18 Å and 6 Zr (2 at 3.50 and 4 at 3.56 Å)", "Ga": "6 Zr at 2.70 Å [octahedron]", "Sb": "9 Zr at 2.92 to 3.18 Å and 2 Sb at 3.48 and 3.53 Å"}, "shortest_distances_of_other_pairs_Å": {"Ga–Sb": 3.61}, "lowest_mixture_of_other_formulas": [{"formula": "Zr10Sb7", "space_group": "P-31m", "share_of_atoms": 0.5, "formation_energy_eV_per_atom": -0.831, "structure_is_from": "our own calculations"}, {"formula": "Zr5GaSb3", "space_group": "P6_3/mcm", "share_of_atoms": 0.265, "formation_energy_eV_per_atom": -0.873, "structure_is_by_analogy": true}, {"formula": "Zr5GaSb2", "space_group": "I4/mcm", "share_of_atoms": 0.235, "formation_energy_eV_per_atom": -0.799, "structure_is_from": "our own calculations"}], "energy_above_that_mixture_meV_per_atom": 1}, "structure": {"cell": {"a": 8.557, "c": 5.851}, "sites": [["Zr", "2c", "1/3", "2/3", 0], ["Zr", "2d", "1/3", "2/3", 0.5], ["Zr", "6k", 0.2596, 0, 0.2628], ["Ga", "1a", 0, 0, 0], ["Sb", "6k", 0.387, 0, 0.7527]], "relaxed_in": "r²SCAN", "before_relaxation": {"source": "a guess, made by putting other elements into another crystal's structure, and relaxing or resizing it with learned potentials", "space_group": "P-31m", "cell": {"a": 8.587, "c": 5.849}, "sites": [["Zr", "2c", "1/3", "2/3", 0], ["Zr", "2d", "1/3", "2/3", 0.5], ["Zr", "6k", 0.2587, 0, 0.2607], ["Ga", "1a", 0, 0, 0], ["Sb", "6k", 0.388, 0, 0.7519]]}}, "notes_on_the_results": {"notes": ["The relaxed crystal is itself among the listed phases, one built by analogy with a form of Ti₁₀GaSb₆.", "No lower state came from starting with parallel spins."]}, "run_times": {"relaxation_and_ground_state": ["The learned potential PET-MAD, first guess at the structure, which DFT may not use (17 atoms): 16 s on 4 vCPUs (AMD EPYC).", "r²SCAN single point, 2 runs (17 atoms): 14 s (96 k-points, light settings) and 22 s (36 k-points, spin-polarised) on 4 vCPUs (AMD EPYC).", "r²SCAN single point, 3 runs (17 atoms): from 9 s (96 k-points, spin-polarised, light settings) to 11 s (324 k-points) on 16 vCPUs (AMD EPYC), summing to 31 s.", "r²SCAN relaxation (17 atoms, 175 k-points, 5 steps): 12 s on 16 vCPUs (AMD EPYC).", "r²SCAN single point with band energies (17 atoms, 175 k-points, bands at 90 k-points): 19 s on 16 vCPUs (AMD EPYC).", "r²SCAN single point with density of states (17 atoms, 80 k-points, 640-point k-mesh for the density of states): 15 s on 16 vCPUs (AMD EPYC).", "r²SCAN+SOC single point with density of states (17 atoms, 80 k-points, 640-point k-mesh for the density of states): 46 s on 16 vCPUs (AMD EPYC).", "Together these used 36 vCPU-minutes."]}}